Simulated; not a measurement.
{"formula": "In2O3", "crystal": "In2O3", "space_group": "Ia-3", "property": "how much a point defect lowers the lattice thermal conductivity", "of": {"defect": "Al between the atoms", "charge": 3, "unpaired_electrons": 0, "masses_amu": {"Al": 27.0}, "1e20_per_cm3_as_percent_of_the_atoms": 0.13}, "series": ["Defects between the atoms in In2O3, at a charge of +3, as scatterers of heat", "Al between the atoms in In2O3, at each charge, as a scatterer of heat", "Al between the atoms in different crystals, at a charge of +3, as a scatterer of heat"], "method": {"programs": "VASP 6.6.1 for the forces, phono3py 4.13 for three-phonon scattering and the Boltzmann equation, FourPhonon 1.3 for four-phonon scattering, and our own scripts for the sum over the three lowest branches, isotope scattering (by Tamura's formula), relaxations, force constants and T-matrix", "steps": ["The defect's spin and starting structure were taken from a separate search of ours in VASP, among several structures. By that search's energies in r²SCAN, set against HSE06's band edges, this is its stable charge for Fermi levels from 0 to 2.38 eV above the valence-band top, in a gap of 2.61 eV.", "It was relaxed in r²SCAN in supercells of 80 and 160 sites, and from r²SCAN's structure in HSE06 and in PBEsol in 80, each at that method's own lattice constants, in a uniform background charge. Its distances and stretching constants are given for the large supercell in r²SCAN, and for the small one in the other two.", "In each of those, force constants were calculated for the guest and its first neighbours, and for any far-moved or spin-bearing atoms and their neighbours, by moves of ±0.02 Å, with symmetry used for equivalent atoms. HSE06 and PBEsol take the change from the small supercell to the large one from r²SCAN. Further out, to about 9 Å, the change in the force constants comes from the defect's strain and the pure crystal's third-order constants.", "Each phonon's rate of scattering is the T-matrix's, which holds to all orders for one defect in an endless crystal (after Mingo and others, 2010). It's averaged over the defect's orientations, multiplied by the concentration, and added to the phonon's other rates. A rate that is given for a frequency is a weighted mean over the phonons within about 12% of it, each scaled to it as the fourth power (or within about 20% and as the square, for the pure crystal's). So near a sharp resonance it can be far from the rate at that very frequency. Mass and bonds interfere, so their separate parts don't add up to the whole. A resonance here is a frequency at which one scattering channel's phase shift rises through an odd multiple of π/2, where that channel scatters as strongly as it can. It may be sharp or very broad, and is counted only if the shift goes on by at least 0.1π before it falls back. The shifts are found with the crystal's spectrum smoothed over about 0.2% of its highest frequency, so a resonance that needs a sharper feature of that spectrum, such as a flat band's edge, isn't counted. In 200 tests on coarser grids of frequencies and wavevectors, 96% gave the same result within 3%. In the others the lowest resonance moved by up to 60%, or was found on only one grid.", "The pure crystal was relaxed in each method, at 0 K and with no thermal expansion. HSE06's was relaxed in r²SCAN with the hybrid's change in the forces and stress added, as found in a supercell of 80 atoms.", "Its harmonic force constants come from moving each atom by ±0.02 Å, in r²SCAN in a supercell of 160 atoms. HSE06's and PBEsol's are those, plus the method's own difference from r²SCAN in 80 atoms. Each supercell has one k-point, away from Γ, and a cutoff of 420 eV. The dipoles' long-range part has VASP's Born charges in PBEsol, and the electronic permittivity in r²SCAN from our DFT code. It's multiplied by 1.06 in HSE06 and 0.88 in PBEsol, as fitted to their distant force constants.", "Its third- and fourth-order constants were fitted to the forces in small, randomly shaken supercells, in r²SCAN and in PBEsol. HSE06 has no fit of its own. It takes r²SCAN's, with the third order multiplied by 1.03, the ratio of the two methods' cubic forces in one shaken supercell.", "The conductivity is the lattice's alone, with three-phonon, four-phonon and natural isotope scattering, and is a mean over directions unless one is named. Relaxation times were summed over a mesh of 343 wavevectors, except in the three lowest branches, which our own script summed over 6,000 distinct ones that crowd towards Γ. There the three- and four-phonon rates are interpolated, with the three-phonon ones near Γ calculated on meshes two and four times as fine. For longer waves than were calculated, both are taken to fall as the square of the frequency. What the full solution of the Boltzmann equation adds to the relaxation times' result was taken from a mesh of 125 wavevectors, and the tunnelling between branches was added."], "known_error": "This method missed our pass mark against measurements at 300 K. For 11 impurities that give few free carriers, r²SCAN's added thermal resistivity is typically off by a factor of 1.6, either way, where the mark was 1.5. The worst three are off by 2.5 to 3, and the conductivity itself typically by 22%. Of 21 pairs of their samples that differ clearly, 15 are in the right order. A twelfth impurity gave no result. No oxide or interstitial is in that check. It's much worse for dopants that give free carriers. For five in Si, 3C-SiC and GaN, the measured added resistivity is typically four times r²SCAN's, and can be far more, probably because the carriers' own scattering is left out. So these values aren't those of a crystal with that many free carriers. The change in the force constants is cut off beyond the nearest atoms, in every method alike. Against r²SCAN's own forces for a frozen sound wave, on ten dopants, that put the bonds' part of the scattering off by about 10% in the middle of the acoustic band, and by a typical factor of 1.5 (2.7 at worst) at the lowest frequencies tested, either way. Against published calculations of 12 defects, r²SCAN's added resistivity is within 40% for nine. For three shallow dopants it's about two to four times smaller than theirs, which we haven't explained."}, "results": {"r²SCAN": {"mean_conductivity_at_300_K_without_free_carriers_W_per_m_K": {"pure": 12.9, "1e17 per cm³": 12.9, "1e18 per cm³": 12.8, "1e19 per cm³": 11.9, "1e20 per cm³": 8.29, "1e21 per cm³": 4.02}, "defects_per_cm3_that_lower_it_by": {"a tenth": 1.4e+19, "half": 2.4e+20}, "with_1e20_defects_per_cm3": {"fall_at_300_K_percent": 36, "added_thermal_resistivity_at_300_K_m_K_per_kW": 43, "conductivity_at_300_K_with_part_of_the_scattering_W_per_m_K": {"the change of the bonds alone, as if the guest had no mass": 8.36}, "other_conductivities_W_per_m_K": {"at 200 K": {"pure": 22.4, "with_defects": 11.7}, "at 400 K": {"pure": 9.29, "with_defects": 6.65}, "at 600 K": {"pure": 6.12, "with_defects": 4.9}, "with boundaries that limit free paths to 20 nm, at 300 K": {"pure": 3.85, "with_defects": 2.97}, "with boundaries that limit free paths to 100 nm, at 300 K": {"pure": 6.41, "with_defects": 4.23}, "with boundaries that limit free paths to 1000 nm, at 300 K": {"pure": 10.1, "with_defects": 6.2}}, "below_which_half_of_the_heat_is_carried_by_relaxation_times_at_300_K": {"frequency_THz": {"pure": 1.6}, "free_path_nm": {"pure": 140}}, "mean_scattering_rates_of_phonons_at_300_K_per_ns": {"0.5 THz": {"by_the_defects": 0.22, "by_their_bonds_alone": 0.22, "in_the_pure_crystal": 4.0}, "1 THz": {"by_the_defects": 4.7, "by_their_bonds_alone": 4.7, "in_the_pure_crystal": 14}, "1.5 THz": {"by_the_defects": 45, "by_their_bonds_alone": 43, "in_the_pure_crystal": 30}, "2 THz": {"by_the_defects": 100, "by_their_bonds_alone": 100, "in_the_pure_crystal": 52}, "3 THz": {"by_the_defects": 150, "by_their_bonds_alone": 150, "in_the_pure_crystal": 110}, "4 THz": {"by_the_defects": 150, "by_their_bonds_alone": 150, "in_the_pure_crystal": 190}}}, "lowest_resonance": {"frequency_THz": 1.9}, "the_guest's_neighbours": [{"to": "2 O", "distance_Å": 1.73, "stretching_constant_eV_per_Å2": 18.7}, {"to": "2 O", "distance_Å": 1.77, "stretching_constant_eV_per_Å2": 14.4}], "principal_stiffnesses_against_moving_that_atom_alone_eV_per_Å2": {"Al": [28.0, 32.3, 34.2]}}, "HSE06": {"mean_conductivity_at_300_K_without_free_carriers_W_per_m_K": {"pure": 12.3, "1e17 per cm³": 12.3, "1e18 per cm³": 12.2, "1e19 per cm³": 11.4, "1e20 per cm³": 7.91, "1e21 per cm³": 3.83}, "defects_per_cm3_that_lower_it_by": {"a tenth": 1.4e+19, "half": 2.4e+20}, "with_1e20_defects_per_cm3": {"fall_at_300_K_percent": 36, "added_thermal_resistivity_at_300_K_m_K_per_kW": 45, "conductivity_at_300_K_with_part_of_the_scattering_W_per_m_K": {"the change of the bonds alone, as if the guest had no mass": 7.97}, "other_conductivities_W_per_m_K": {"at 200 K": {"pure": 21.1, "with_defects": 11.0}, "at 400 K": {"pure": 8.93, "with_defects": 6.39}, "at 600 K": {"pure": 5.99, "with_defects": 4.79}, "with boundaries that limit free paths to 20 nm, at 300 K": {"pure": 3.85, "with_defects": 2.98}, "with boundaries that limit free paths to 100 nm, at 300 K": {"pure": 6.29, "with_defects": 4.17}, "with boundaries that limit free paths to 1000 nm, at 300 K": {"pure": 9.77, "with_defects": 5.99}}, "below_which_half_of_the_heat_is_carried_by_relaxation_times_at_300_K": {"frequency_THz": {"pure": 1.6}, "free_path_nm": {"pure": 130}}, "mean_scattering_rates_of_phonons_at_300_K_per_ns": {"0.5 THz": {"by_the_defects": 0.26, "by_their_bonds_alone": 0.26, "in_the_pure_crystal": 4.2}, "1 THz": {"by_the_defects": 5.6, "by_their_bonds_alone": 5.6, "in_the_pure_crystal": 14}, "1.5 THz": {"by_the_defects": 51, "by_their_bonds_alone": 49, "in_the_pure_crystal": 32}, "2 THz": {"by_the_defects": 110, "by_their_bonds_alone": 110, "in_the_pure_crystal": 55}, "3 THz": {"by_the_defects": 150, "by_their_bonds_alone": 150, "in_the_pure_crystal": 120}, "4 THz": {"by_the_defects": 150, "by_their_bonds_alone": 150, "in_the_pure_crystal": 210}}}, "lowest_resonance": {"frequency_THz": 2.0}, "the_guest's_neighbours": [{"to": "2 O", "distance_Å": 1.73, "stretching_constant_eV_per_Å2": 18.0}, {"to": "2 O", "distance_Å": 1.77, "stretching_constant_eV_per_Å2": 14.0}, {"to": "1 In", "distance_Å": 2.71, "stretching_constant_eV_per_Å2": 6.4}], "principal_stiffnesses_against_moving_that_atom_alone_eV_per_Å2": {"Al": [28.7, 32.7, 34.1]}}, "PBEsol": {"mean_conductivity_at_300_K_without_free_carriers_W_per_m_K": {"pure": 12.2, "1e17 per cm³": 12.2, "1e18 per cm³": 12.1, "1e19 per cm³": 11.2, "1e20 per cm³": 7.65, "1e21 per cm³": 3.68}, "defects_per_cm3_that_lower_it_by": {"a tenth": 1.3e+19, "half": 2.2e+20}, "with_1e20_defects_per_cm3": {"fall_at_300_K_percent": 37, "added_thermal_resistivity_at_300_K_m_K_per_kW": 49, "conductivity_at_300_K_with_part_of_the_scattering_W_per_m_K": {"the change of the bonds alone, as if the guest had no mass": 7.71}, "other_conductivities_W_per_m_K": {"at 200 K": {"pure": 21.1, "with_defects": 10.7}, "at 400 K": {"pure": 8.81, "with_defects": 6.16}, "at 600 K": {"pure": 5.85, "with_defects": 4.59}, "with boundaries that limit free paths to 20 nm, at 300 K": {"pure": 3.67, "with_defects": 2.81}, "with boundaries that limit free paths to 100 nm, at 300 K": {"pure": 6.1, "with_defects": 3.96}, "with boundaries that limit free paths to 1000 nm, at 300 K": {"pure": 9.62, "with_defects": 5.72}}, "below_which_half_of_the_heat_is_carried_by_relaxation_times_at_300_K": {"frequency_THz": {"pure": 1.5}, "free_path_nm": {"pure": 130}}, "mean_scattering_rates_of_phonons_at_300_K_per_ns": {"0.5 THz": {"by_the_defects": 0.29, "by_their_bonds_alone": 0.29, "in_the_pure_crystal": 4.2}, "1 THz": {"by_the_defects": 6.9, "by_their_bonds_alone": 6.8, "in_the_pure_crystal": 14}, "1.5 THz": {"by_the_defects": 73, "by_their_bonds_alone": 69, "in_the_pure_crystal": 31}, "2 THz": {"by_the_defects": 99, "by_their_bonds_alone": 99, "in_the_pure_crystal": 56}, "3 THz": {"by_the_defects": 140, "by_their_bonds_alone": 140, "in_the_pure_crystal": 120}, "4 THz": {"by_the_defects": 140, "by_their_bonds_alone": 140, "in_the_pure_crystal": 190}}}, "lowest_resonance": {"frequency_THz": 1.8}, "the_guest's_neighbours": [{"to": "2 O", "distance_Å": 1.75, "stretching_constant_eV_per_Å2": 16.6}, {"to": "2 O", "distance_Å": 1.79, "stretching_constant_eV_per_Å2": 12.7}, {"to": "1 In", "distance_Å": 2.71, "stretching_constant_eV_per_Å2": 6.1}], "principal_stiffnesses_against_moving_that_atom_alone_eV_per_Å2": {"Al": [25.8, 29.6, 30.9]}}}, "agreement": "At 300 K, 1e20 of these defects per cm³ lower the mean conductivity by 36% in r²SCAN, 36% in HSE06 and 37% in PBEsol. So the methods agree closely on the added resistivity, whose largest value is 1.13 times the smallest. The lowest resonance is at 1.9 THz in r²SCAN, 2.0 THz in HSE06 and 1.8 THz in PBEsol.", "structure": {"host": {"cell_in_Å": {"r²SCAN": {"a": 10.176}, "HSE06": {"a": 10.151}, "PBEsol": {"a": 10.17}}, "sites_in_r²SCAN": [["In", "8a", 0.0, 0.0, 0.0], ["In", "24d", 0.2838, 0.0, 0.25], ["O", "48e", 0.0954, 0.1402, 0.6321]], "starting_structure": "a measured one from the Crystallography Open Database"}, "the_guest's_place_in_r²SCAN_as_fractions_of_the_cell": [0.038, 0.0, 0.25], "nearby_atoms_in_r²SCAN_in_Å_from_the_guest_with_x_along_a_and_y_in_the_plane_of_a_and_b": [["Al", 0.0, 0.0, 0.0], ["O", 1.01, -0.93, -1.05], ["O", 1.01, 0.93, 1.05], ["O", -0.98, 1.11, -0.98], ["O", -0.98, -1.11, 0.98], ["In", -2.72, 0.0, 0.0], ["O", -1.78, 1.4, 1.56], ["O", -1.78, -1.39, -1.57], ["In", 2.8, 0.0, 0.0], ["In", -0.44, -2.76, -0.39], ["In", -0.48, -0.1, -2.78], ["In", -0.48, 0.1, 2.78], ["In", -0.44, 2.76, 0.39]]}, "notes": {"on all the methods": ["These values are for this defect alone, spread at random, with no clusters or precipitates. The higher concentrations may be far more than the crystal can dissolve.", "A charged defect comes with free carriers or with other defects that balance its charge, and their own scattering is left out, as is any heat that carriers conduct. For a shallow dopant, the free carriers can scatter more than the dopant does.", "The charge's pull on the ions is included only within the supercell. In 16 tests in r²SCAN, carrying it on to 11 Å by Coulomb's law typically raised the added resistivity by about 10% (from −4 to +21%), so it's probably a little low here, unless other charges screen that pull. The rates at the lowest frequencies typically rose by half, and at most nearly threefold, while some others fell. In 56 more tests it moved the lowest resonance by over 10% in about a tenth, and at most by a factor of two.", "Spin–orbit coupling is left out.", "In r²SCAN, the added resistivity at 1e20 per cm³ changes by 3.6% without the finest mesh of wavevectors, by relaxation times.", "The pure crystal's own force constants and scattering rates were calculated once beforehand, in 3,267 core-hours, which the runs below leave out.", "VASP prints its BRMIX warning once in a charged cell's first, rough run, since that starts from neutral atoms' density. That one is harmless."]}, "run_times": ["r²SCAN relaxation in VASP (81 atoms): 911 s on 16 vCPUs (AMD EPYC).", "r²SCAN force constants in VASP, 3 runs (81 atoms): 2,014 to 2,879 s each on 16 vCPUs (AMD EPYC, Intel Xeon).", "the change in the force constants, and the supercell's stability, 4 runs: 2 s each on 4 vCPUs (AMD EPYC, Intel Xeon).", "r²SCAN relaxation in VASP, 2 runs (161 atoms): 576 to 1,953 s each on 32 vCPUs (AMD EPYC, Intel Xeon).", "r²SCAN force constants in VASP, 9 runs (161 atoms): 2,363 to 4,455 s each on 32 vCPUs (AMD EPYC, Intel Xeon).", "the T-matrix, and the Boltzmann equation in phono3py, 3 runs: 289 to 418 s each on 16 vCPUs (AMD EPYC, Intel Xeon).", "the scattering's phase shifts, for any resonances, 3 runs: 86 to 91 s each on 16 vCPUs (AMD EPYC, Intel Xeon).", "HSE06 relaxation in VASP (81 atoms): 1,513 s on 32 vCPUs (AMD EPYC).", "HSE06 force constants in VASP, 9 runs (81 atoms): 1,685 to 2,775 s each on 32 vCPUs (AMD EPYC, Intel Xeon).", "PBEsol relaxation in VASP (81 atoms): 310 s on 16 vCPUs (AMD EPYC).", "PBEsol force constants in VASP, 2 runs (81 atoms): 788 to 2,553 s each on 16 vCPUs (Intel Xeon)."]}